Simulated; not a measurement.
{"formula": "RhV3Te8", "space_group": "C2/m", "property": "magnetic ground state among collinear orders", "method": {"name": "r²SCAN+rVV10", "program": "dft", "known_error": "On metals of V to Ni other than oxides and halides in our tests, it told rightly whether a magnet has a net moment or is an antiferromagnet in 82 of 96, made strong magnets' net moments 14% too large on average, and gave moments to 13 of 22 that have no magnetic order. Its competing phases and elements may have used any of our builds. Put on one zero, their energies agreed within 0.13 meV per atom in nine of ten, but about one magnetic run in fifty ended in another state."}, "notes": ["The moments are spins alone, and a site's is that within a sphere whose radius is about 0.4 of its atom's shortest bond.", "A label such as V1 counts that element's sites, in the structure's order.", "The values with spin–orbit coupling rest on a further run, with no atom moved and the spins started along c. All the others leave it out.", "Plain r²SCAN's moments in the antiferromagnetic metals that we tested were about right where the measured ones are large, but 1 to 2 μB too high where those are about 2 μB or less. Plain r²SCAN also gives moments, small or large, to many metals that have no magnetic order."], "caution": "Some of these results are doubtful; see the notes after them.", "values": {"magnetic_order": "antiferromagnetic", "kind_of_order_is_decided_in_this_method": true, "net_moment_μB_per_formula_unit": 0.0, "site_moments_μB": {"Rh": [0.06, -0.06], "V1": [1.57, -1.57], "V2": [1.41, -1.41], "Te2": [0.08, -0.08], "Te4": [0.09, -0.09], "Te5": [0.09, -0.09], "Te3": [0.07, -0.07], "Te1": [0.11, -0.11]}, "with_spin_orbit": {"sizes_of_spin_moments_μB": {"V": {"from": 1.42, "to": 1.57}}}, "without_it_on_the_same_k_points": {"sizes_of_spin_moments_μB": {"V": {"from": 1.4, "to": 1.56}}}, "list_of_orders_from_another_structure_or_filling": [{"order": "parallel spins", "energy_meV_per_magnetic_atom": 0}, {"order": "spins opposed in 2/3 of the V–V pairs at 3.67 Å and 1/3 at 7.07 Å", "energy_meV_per_magnetic_atom": 5.2}, {"order": "spins opposed in 2/3 of the V–V pairs at 3.67 Å and 2/3 at 7.07 Å", "energy_meV_per_magnetic_atom": 6.1}, {"order": "spins opposed in none of the V–V pairs at 3.67 Å and all at 7.07 Å", "energy_meV_per_magnetic_atom": 6.5}, {"order": "the ground state's order (spins opposed in 1/3 of the V–V pairs at 3.67 Å and 1/6 at 7.07 Å)", "energy_meV_per_magnetic_atom": 24}]}, "structure": {"cell": {"a": 12.388, "b": 7.436, "c": 14.075, "beta": 106.42}, "sites": [["Rh", "4i", 0.2249, 0, 0.252], ["V", "4i", 0.262, 0, 0.7498], ["V", "8j", 0.0149, 0.2211, 0.2517], ["Te", "4i", 0.1216, 0, 0.3938], ["Te", "4i", 0.1248, 0, 0.8771], ["Te", "4i", 0.3808, 0, 0.1511], ["Te", "4i", 0.3811, 0, 0.6246], ["Te", "8j", 0.1254, 0.2511, 0.1191], ["Te", "8j", 0.1336, 0.2604, 0.6366]], "relaxed_in": "r²SCAN+rVV10", "starting_structure": "a calculated one from the Alexandria database"}, "ground_state": {"method": "r²SCAN+rVV10", "program": "dft", "energy_above_hull_meV_per_atom": 88}, "notes_on_the_results": {"notes": ["By their coarse meshes of k-points, the list's energies can be several meV off.", "The runs in the list of orders had another structure, spin state or filling of the orbitals than the ground state, so their energies don't measure the coupling of its spins.", "The crystal's relaxation began in space group R-3m with 12 atoms in the primitive cell, and didn't keep that symmetry.", "Spins are parallel out to 3.46 Å, and opposed in all of the V1–V2 pairs at 3.80 Å and in none of the V2–V2 pairs at 4.15 Å.", "This is the lowest state found from nine collinear starts. The list's distances and energies, per V, are from rougher runs with fewer k-points, on the structure to which parallel spins first relaxed. With the two compared states relaxed and with the full k-points, this state lies 12.0 meV per V below parallel spins. The list leaves out further states, from +25 up.", "This order ends lower than in the list, after a relaxation that strains the crystal by up to 2.6% and shifts atoms by up to 0.34 Å.", "Parallel spins gain 136 meV per V by a distortion that changes the crystal's symmetry, to which an opposed order led, and the comparison allows for that."]}}